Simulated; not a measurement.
{"formula": "Mg3WO6", "space_group": "P2_1/c", "property": "effective masses", "method": {"name": "r²SCAN without spin–orbit coupling or phonons, as the bare bands' conductivity masses, averaged over each edge's carriers at 300 K", "program": "The DFT code and BoltzTraP2 26.3.1", "known_error": "We have no test on bands as narrow as its holes', whose masses depend strongly on the functional, and whose real carriers often hop as small polarons, while in our tests the electrons' masses of 12 semiconductors were 8% off HSE06's."}, "notes": ["A carrier's mass is the harmonic mean over directions.", "The distance to the next band is the least at one k-point, among the states within 0.1 eV of the edge.", "Spin–orbit coupling on its heavy atoms can change the masses markedly.", "Coordinates of k are in the reciprocal axes of the conventional cell.", "The remaining notes are on the crystal's structure and ground state.", "In a wide-gap oxide of Ti, V, Nb, Ta, Mo or W, the gap in r²SCAN is typically 0 to 15% below the measured edge of absorption, by our tests."], "caution": "Some of these results are doubtful; see the notes after them.", "structure": {"cell": {"a": 5.095, "b": 5.3, "c": 9.093, "beta": 123.81}, "sites": [["Mg", "2a", 0, 0, 0], ["Mg", "4e", 0.2287, 0.0527, 0.7363], ["W", "2d", 0.5, 0, 0.5], ["O", "4e", 0.1316, 0.1764, 0.4456], ["O", "4e", 0.2507, 0.6978, 0.4172], ["O", "4e", 0.3925, 0.074, 0.2636]], "relaxed_in": "r²SCAN", "starting_structure": "a calculated one from the Materials Project"}, "values": {"electron_mass_mₑ": 1.8, "electron_masses_by_direction_mₑ": {"at 11° from a": 1.4, "at 11° from the normal to the ab plane": 1.6, "along b": 2.5}, "electron_density_of_states_mass_mₑ": 2.5, "effective_density_of_conduction_states_at_300_K_per_cm3": 9.8e+19, "conduction_bottom_at": "zone-boundary point k = (0.5, 0, 0)", "distance_to_the_next_conduction_band_eV": 0.2, "hole_mass_mₑ": 3.7, "hole_masses_by_direction_mₑ": {"at 8° from the normal to the ab plane": 2.8, "at 8° from a": 4.5, "along b": 4.5}, "hole_density_of_states_mass_mₑ": 5.6, "effective_density_of_valence_states_at_300_K_per_cm3": 3.3e+20, "valence_top_at": "near k = (0.17, 0, −0.06)", "distance_to_the_next_valence_band_eV": 0.05}, "ground_state": {"method": "r²SCAN", "program": "dft", "energy_above_hull_meV_per_atom": 62, "magnetic_order": "none"}, "notes_on_the_results": {"notes": ["With spin–orbit coupling the conduction bottom is at Γ, so the electrons' masses may differ from these.", "The remaining notes are on the crystal's structure and ground state.", "Another structure of this formula, one from Alexandria in space group R-3, lies 29 meV per atom below the crystal."]}, "run_times": {"this_property": ["r²SCAN single point with band energies, 5 runs (20 atoms, 54 k-points): from 8 s (bands at 78 k-points) to 17 s (bands at 320 k-points) on 16 vCPUs (AMD EPYC), summing to 66 s.", "r²SCAN single point with band energies (20 atoms, 54 k-points, bands at 1 k-point): 7 s on 4 vCPUs (AMD EPYC).", "BoltzTraP2, band interpolation and Boltzmann transport (20 atoms, 11 bands, 586 irreducible k-points): 11 s on 4 vCPUs (AMD EPYC).", "Together these used 19 vCPU-minutes."]}}